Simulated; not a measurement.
{"formula": "V9Mn2", "space_group": "C2/m", "property": "relaxed structure and formation energy", "method": {"name": "r²SCAN", "program": "dft", "known_error": "On alloys and other crystals with few anions or none in our tests, it missed measured formation enthalpies by 0.05 eV per atom and volumes by 1.5% on average. Its competing phases and elements may have used any of our builds. Put on one zero, their energies agreed within 0.13 meV per atom in nine of ten, but about one magnetic run in fifty ended in another state."}, "notes": ["A learned potential took the relaxation's first steps, and DFT finished it. No distortion of lower symmetry was looked for, except any that an order of spins or orbitals brings, so the crystal may be unstable against one.", "The hull is built from a list of measured and predicted phases of these elements, in the same method. Most of those were relaxed by a learned potential and then loosely by DFT, which in a few left the potential's cell as it was.", "In our tests the cohesive energies of 22 transition metals missed by 0.4 eV per atom on average, and a compound carries its elements' errors in proportion.", "The states at the Fermi level are averaged over about 0.1 eV.", "A label such as V1 counts that element's sites, in the structure's order.", "The formation energy is relative to bcc V and antiferromagnetic δ-Mn (lower in r²SCAN than its usual form).", "Our list of phases has no other structure of this formula, so none was compared."], "structure": {"cell": {"a": 12.067, "b": 4.097, "c": 6.44, "beta": 119.42}, "sites": [["V", "2a", 0, 0, 0], ["V", "4i", 0.0964, 0, 0.4574], ["V", "4i", 0.1817, 0, 0.9186], ["V", "4i", 0.3592, 0, 0.8049], ["V", "4i", 0.4495, 0, 0.2742], ["Mn", "4i", 0.2739, 0, 0.3657]], "relaxed_in": "r²SCAN", "before_relaxation": {"source": "a guess, made by putting other elements into another crystal's structure, and relaxing or resizing it with learned potentials", "space_group": "C2/m", "cell": {"a": 12.14, "b": 4.118, "c": 6.402, "beta": 119.91}, "sites": [["V", "2a", 0, 0, 0], ["V", "4i", 0.0968, 0, 0.4565], ["V", "4i", 0.1816, 0, 0.9216], ["V", "4i", 0.3588, 0, 0.8036], ["V", "4i", 0.4492, 0, 0.2734], ["Mn", "4i", 0.2738, 0, 0.3641]]}}, "values": {"formation_energy_eV_per_atom": -0.065, "energy_above_hull_meV_per_atom": 16, "cohesive_energy_eV_per_atom": 4.47, "band_gap_eV": 0.0, "states_at_fermi_level_per_eV_per_atom": 1.04, "unenhanced_sommerfeld_coefficient_mJ_per_K2_per_mol_of_atoms": 2.46, "density_g_per_cm3": 6.81, "volume_Å3_per_atom": 12.6, "magnetic_order": "none", "dimensions_of_bonding": 3, "is_polar": false, "nearest_neighbours_Å": {"V–Mn": 2.46, "V–V": 2.49}, "neighbours": {"V1": "12 V (8 at 2.49 to 2.58 and 4 at 2.96 Å) and 2 Mn at 2.97 Å", "V2": "3 Mn at 2.49 Å and 11 V at 2.58 to 3.02 Å", "V3": "11 V at 2.49 to 3.02 Å and 3 Mn (1 at 2.53 and 2 at 2.97 Å)", "V4": "3 Mn (1 at 2.49 and 2 at 2.50 Å) and 11 V at 2.56 to 3.08 Å", "V5": "2 Mn at 2.46 and 2.99 Å and 12 V at 2.51 to 2.96 Å", "Mn": "12 V (8 at 2.46 to 2.53 and 4 at 2.97 to 2.99 Å) and 2 Mn at 2.92 Å"}, "lowest_mixture_of_other_formulas": [{"formula": "V", "share_of_atoms": 0.636}, {"formula": "VMn", "space_group": "Pm-3m", "share_of_atoms": 0.364, "formation_energy_eV_per_atom": -0.224, "structure_is_from": "the Materials Project"}], "energy_above_that_mixture_meV_per_atom": 16}, "notes_on_the_results": {"notes": ["The relaxed crystal is itself among the listed phases, one built by analogy with a form of V₈Mn₂Fe.", "No lower state came from starting with parallel or opposed spins. The first, coarse run had moments, which died in the relaxation."]}, "run_times": {"relaxation_and_ground_state": ["The learned potential PET-OMat, first guess at the structure, which DFT may not use (11 atoms): 8 s on 4 vCPUs (AMD EPYC).", "r²SCAN single point (11 atoms, 72 k-points, spin-polarised): 68 s on 4 vCPUs (AMD EPYC).", "r²SCAN single point, 2 runs (11 atoms, spin-polarised, light settings): 86 s (324 k-points) and 3.3 min (288 k-points) on 16 vCPUs (AMD EPYC).", "r²SCAN relaxation, 7 runs (11 atoms): from 27 s (648 k-points, 6 steps) to 76 s (240 k-points, spin-polarised, 16 steps) on 16 vCPUs (AMD EPYC), summing to 6.7 min.", "r²SCAN single point, 33 runs: from 12 s (11 atoms, 288 k-points, spin-polarised, light settings) to 75 s (22 atoms, 144 k-points, spin-polarised, light settings) on 16 vCPUs (AMD EPYC), summing to 17 min.", "r²SCAN single point, 2 runs (11 atoms, light settings): 18 s (320 k-points) and 22 s (360 k-points) on 4 vCPUs (AMD EPYC).", "r²SCAN single point with band energies (11 atoms, 320 k-points, bands at 414 k-points): 19 s on 16 vCPUs (AMD EPYC).", "Together these used 7.8 vCPU-hours."]}}